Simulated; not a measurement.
{"formula": "LaNiO2", "space_group": "P4/mmm", "property": "phonon-limited electrical resistivity", "method": {"name": "An attempt at harmonic phonons and their coupling to each spin's electrons by linear response in PBEsol, without spin–orbit coupling, and then at the Boltzmann equation with the spins held as they came out, whose result our own script scales to the converged plasma energies", "program": "dft"}, "notes": ["Magnons and disorder of the spins are left out. They add to the resistivity and mix the two spins' currents, the more so the nearer the ordering temperature is, which isn't calculated here.", "These numbers are for spins that are held in order, which can itself make directions differ. If the real crystal orders only below 300 K, or not at all, then at 300 K its current isn't polarised, and any disordered moments may scatter more than the phonons do.", "It's in PBEsol since we don't run r²SCAN's linear response on magnets.", "The remaining notes are on the crystal's structure and ground state.", "Without a U, r²SCAN can turn an insulating oxide or halide with moments into a metal.", "r²SCAN can give a metal moments that are too large, or that the real one lacks, and can choose the wrong order."], "caution": "Some of these results are doubtful; see the notes after them.", "structure": {"cell": {"a": 3.955, "c": 3.359}, "sites": [["La", "1a", 0, 0, 0], ["Ni", "1d", 0.5, 0.5, 0.5], ["O", "2e", 0, 0.5, 0.5]], "relaxed_in": "r²SCAN", "starting_structure": "a calculated one from the Materials Project"}, "values": {"resistivity_300K_microohm_cm": null}, "ground_state": {"method": "r²SCAN", "program": "dft", "energy_above_hull_meV_per_atom": 145, "magnetic_order": "antiferromagnetic"}, "notes_on_the_results": {"notes": ["No value is given. PBEsol loses or turns 43% of its moments, so the response would be of another state than the ground state's. Either state may be the real one.", "The run's numbers follow all the same. They may be far off.", "The DFT code relaxed the crystal again in PBEsol, starting from the ground state's magnetic order, where its volume is 3.3% smaller. The moments within its atoms' spheres are 43% below the ground state's. Linear response gave its harmonic phonons and their coupling to each spin's electrons, on a mesh that stands for a supercell 11 Å wide.", "With the spins held as they came out, the Boltzmann equation gives a perfect crystal 83.1 μΩ cm from phonons at 300 K. The mean free path, weighted by the current, is 6.67 nm.", "Carriers, in PBEsol: those of each spin have a plasma energy of 1.54 eV and 0.10 states per eV per atom, with λ = 0.53 and λ_tr = 0.45. λ_tr counts each collision by how much it turns the current.", "The two spins conduct alike along every direction, so the current isn't polarised.", "By Drude's formula, the resistivity is scaled from the plasma energies on the Fermi surface's mesh to the converged ones. On half as many points along each axis of that mesh, it differs by 13%. For any spin that carries much of the current, the full mesh's density of states is within 3% of the converged one. The phonons' own mesh wasn't refined. At q = (0, 0, 0.5), q = (0.25, 0.25, 0) and q = (0.5, 0, 0.5) in the reciprocal axes of the cell that is given, where a distortion would double the magnetic cell, the phonons are merely interpolated, so an instability there could be missed."], "on_the_method": {"known_error": "It leaves out magnons and disorder of the spins, and in our tests it gave 0.24 to 0.79 times the measured resistivities of seven magnets that are ordered at 300 K, and Fe's current a polarisation of 21%, against 77% measured in a film (arXiv:2412.20531). Those runs had passed the checks that this one failed."}}, "run_times": {"this_property": ["PBEsol single point, 2 runs (8 atoms, spin-polarised): 6 s (80 k-points) and 21 s (882 k-points) on 4 vCPUs (Intel Xeon).", "PBEsol relaxation (8 atoms, 350 k-points, spin-polarised, 5 steps): 14 s on 4 vCPUs (Intel Xeon).", "PBEsol DFPT electron–phonon coupling with its ground state and Boltzmann resistivity (8 atoms, 324 k-points, 12-point q-mesh, 6,144-point fine k- and q-mesh, spin-polarised): 13 min on 60 vCPUs (Intel Xeon).", "Together these used 13 vCPU-hours."]}}